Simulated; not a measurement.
{"formula": "La6Ru2In", "space_group": "C2/m", "property": "orbital make-up of the electronic states", "method": {"name": "r²SCAN, with Löwdin's projections of the states", "program": "our DFT code", "known_error": "In our tests on 61 crystals, our DFT code and VASP agreed within 0.05 eV on a centre and 1 point on a share nine times in ten, but another choice of orbitals often changes a share by 10 to 60% of itself, and typically moves a centre by 0.1 eV, or by 0.3 for an early metal's d and 0.7 for a metal's p."}, "notes": ["Our DFT code projects the states on free atoms' orbitals, made orthogonal by Löwdin's method, and our own script averages over energy, so counts and shares are approximate.", "A shell's centre is the mean energy of the middle 80% of its filled states, over all its element's atoms, and its marks are the means around their 10% and 90% points. Its count includes its share of the bonds, so a formally empty shell has one too.", "Energies are from the Fermi level, and states are counted down to −12 eV, or −17 for La 5d, In 5s and In 5p. A shell may have gaps between its marks, so its centre is a mean and needn't be a level. Weight in a distant band can pull a mark far out, and the centre too.", "Densities of states are of both spins, and are converged to about 5%, except beside narrow peaks and in dips. Those at the Fermi level are averaged over about 0.1 eV, so beside a steep edge they take in its tail.", "The rest of the states lies in shells that aren't named, such as most elements' outer s, or in no orbital, as between the atoms. Most metals' empty p shells aren't projected on, so their neighbours' counts and shares take in part of that weight.", "The d shell of La is wide enough to take in part of the neighbours' states, so its weight in the filled states and at the Fermi level can be too high.", "The f shell of La is empty in the free atom, so its count is mixed in from other states, and its weight in the filled states and at the Fermi level depends much on the projection.", "These states are calculated without spin–orbit coupling, which would split In 5p."], "values": {"filled_shells": {"La 5d": {"electrons_per_atom": 2.2, "centre_eV": -1.59, "lower_mark_eV": -3.3, "upper_mark_eV": -0.3}, "La 4f": {"electrons_per_atom": 0.2, "centre_eV": -1.44, "lower_mark_eV": -2.7, "upper_mark_eV": -0.2}, "Ru 4d": {"electrons_per_atom": 7.3, "centre_eV": -2.13, "lower_mark_eV": -2.9, "upper_mark_eV": -1.1}, "In 5s": {"electrons_per_atom": 1.3, "centre_eV": -5.25, "lower_mark_eV": -5.5, "upper_mark_eV": -4.2}, "In 5p": {"electrons_per_atom": 2.2, "centre_eV": -1.16, "lower_mark_eV": -2.3, "upper_mark_eV": -0.3}}, "states_at_the_fermi_level_per_eV_per_atom": 0.92, "mean_states_per_eV_per_atom_in_ranges_from_the_fermi_level": {"−1.5 to 0 eV": 0.9, "−0.3 to 0 eV": 0.87, "0 to 0.3 eV": 0.98, "0 to 1.5 eV": 0.97}, "shares_at_the_fermi_level_percent": {"La 5d": 59, "Ru 4d": 12, "La 4f": 7, "In 5p": 7, "In 5s": 1, "the rest": 14}, "states_at_the_fermi_level_per_eV_per_atom_of_its_element": {"La 5d": 0.82, "La 4f": 0.1, "Ru 4d": 0.51, "In 5s": 0.042, "In 5p": 0.6}}, "structure": {"cell": {"a": 10.775, "b": 5.264, "c": 9.424, "beta": 97.23}, "sites": [["La", "4i", 0.0728, 0, 0.3534], ["La", "4i", 0.3014, 0, 0.8779], ["La", "4i", 0.384, 0, 0.3385], ["Ru", "4i", 0.2715, 0, 0.6176], ["In", "2a", 0, 0, 0]], "relaxed_in": "r²SCAN", "starting_structure": "a calculated one from the Alexandria database"}, "ground_state": {"method": "r²SCAN", "program": "our DFT code", "energy_above_hull_meV_per_atom": 60, "magnetic_order": "none"}, "notes_on_the_results": {"notes": ["Within 1.5 eV of the Fermi level the density of states, per eV and atom and averaged over about 0.1 eV, is highest (1.60) at the upper end of that range. Within 1.5 eV of the Fermi level it is lowest (0.71) at −0.85 eV."]}, "run_times": {"this_property": ["Our DFT code, r²SCAN single point with density of states (9 atoms, 256 k-points, 1,372-point k-mesh for the density of states): 51 s on 16 vCPUs (AMD EPYC)."]}}